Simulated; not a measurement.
{"formula": "ZrCoAs", "space_group": "Pnma", "property": "electron–phonon coupling and superconductivity", "method": {"name": "An attempt at harmonic phonons and their coupling to the electrons by linear response in r²SCAN, without spin–orbit coupling, and then at the isotropic Eliashberg equations, with an assumed μ* of 0.13, the conventional value (arXiv:cond-mat/9604124), which we take at the phonons' root mean square energy", "program": "dft", "known_error": "In our tests on 39 superconductors it gave 0.3 to 5.5 times the measured transition temperature, and typically 1.3 times, on 20 its λ was typically 1.5 times the value inferred from experiment, and a few metals that hardly superconduct, or don't, got transitions of up to 12 K."}, "notes": ["The remaining notes are on the crystal's structure and ground state.", "r²SCAN puts the magnetic metals Cr, Fe and Co too low in energy beside many of their compounds, so one that has been made can seem unstable, most of all where that element is among its competing phases."], "caution": "Some of these results are doubtful; see the notes after them.", "values": {"electron_phonon_coupling_lambda": null, "superconducting_temperature_K": null}, "structure": {"cell": {"a": 6.517, "b": 3.842, "c": 7.223}, "sites": [["Zr", "4c", 0.0158, 0.25, 0.1891], ["Co", "4c", 0.137, 0.25, 0.5628], ["As", "4c", 0.271, 0.25, 0.888]], "relaxed_in": "r²SCAN", "starting_structure": "a calculated one from the Materials Cloud three-dimensional crystals database, as copied in the data set Massive Atomic Diversity"}, "ground_state": {"method": "r²SCAN", "program": "dft", "energy_above_hull_meV_per_atom": 35, "magnetic_order": "antiferromagnetic", "kind_of_order_is_decided_in_this_method": false}, "notes_on_the_results": {"notes": ["No value is given. The ground state has moments, which a run in PBEsol didn't keep, and this calculation is of the crystal without them.", "It is a semimetal or a poor metal, with a plasma energy of 0.8 eV in r²SCAN, whose few carriers depend too much on the functional and the mesh. The run's numbers follow all the same. They may be far off.", "The DFT code relaxed the crystal again in r²SCAN, where its volume is 0.3% smaller. Linear response gave its harmonic phonons and their coupling to the electrons, on a mesh that stands for a supercell 11 Å wide. The electrons' smearing of 0.4 eV, with which the phonons were calculated, can hide a weak charge-density wave. For the sums over the Fermi surface, the phonons and their coupling were interpolated onto a much denser mesh.", "Coupling: λ = 0.05, with 0.07 states per eV per atom at r²SCAN's Fermi level. The density of states is averaged over much less than 0.1 eV, and a mean over that range differs from it. The phonons that couple have a logarithmic mean of 21.7 meV and a root mean square of 23.4 meV, so λ⟨ω²⟩ = 27 meV². That product goes inversely as the mass of the atoms that move, so it weighs light atoms most, and compares the strength of scattering only between crystals of like masses. The highest phonon is 36.7 meV.", "Phonons under 22.2 meV give half of λ. By wavevector, the 6% of the zone that couples most strongly gives half. The three lowest of the 36 branches give 3%. By the atoms that move, Zr gives 0.02, Co gives 0.02 and As gives 0.01.", "Transition: the isotropic Eliashberg equations give none down to 0.1 K with an assumed repulsion of μ* = 0.13, or even 0.10.", "The coupling makes the electrons 1 + λ = 1.05 times as heavy, and with that their heat capacity over the temperature is γ = 0.50 mJ/(mol K²) per formula unit. The bands alone give a plasma energy of E = 0.8 eV and a Fermi speed of v = 0.25 × 10⁶ m/s, in the mean over directions. With no isotropic transition, no gap, penetration depth or coherence length is given.", "With an eighth of the points on the mesh for the Fermi surface, λ comes out 2% lower. The full mesh's density of states is within 3% of the converged one. The phonons' own mesh wasn't refined. At q = (0, 0, 0.5), q = (0, 0.5, 0), q = (0, 0.5, 0.5), q = (0.5, 0, 0.5), q = (0.5, 0.5, 0) and q = (0.5, 0.5, 0.5) in the reciprocal axes of the cell that is given, where a distortion would double the primitive cell, the phonons are merely interpolated, so an instability there could be missed.", "The remaining notes are on the crystal's structure and ground state.", "The crystal lies 35 meV per atom above another structure of this formula, one built by analogy with a form of ZrIrAs, in space group F-43m.", "The magnetic order is undecided, since the lowest states are too close to rank with confidence. DFT often gives a metal weak moments that the real one lacks, so this one's may not be real.", "The ground state's bands, in r²SCAN, touch or overlap only slightly, and that functional can close a real gap."]}, "run_times": {"this_property": ["r²SCAN single point, 2 runs (12 atoms): 6 s (54 k-points) and 30 s (500 k-points) on 4 vCPUs (Intel Xeon).", "r²SCAN relaxation (12 atoms, 224 k-points, 5 steps): 7 s on 16 vCPUs (AMD EPYC).", "r²SCAN DFPT electron–phonon coupling with its ground state, Boltzmann resistivity and Eliashberg equations (12 atoms, 324 k-points, 12-point q-mesh, 6,144-point fine k- and q-mesh): 61 min on 60 vCPUs (Intel Xeon).", "Together these used 61 vCPU-hours."]}}